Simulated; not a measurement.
{"formula": "CsAu(IO3)4", "space_group": "C2", "property": "band gap", "method": {"name": "HSE06, without phonons or spin–orbit coupling, but for the values that name the coupling", "program": "dft", "known_error": "In our tests on 150 semiconductors to which it gave 1 to 4 eV, HSE06 missed the measured gap by 0.3 eV on average, and was up to about 1 eV too narrow in ionic ones."}, "notes": ["The change that spin–orbit coupling makes to the gap is from HSE06 made self-consistent with it.", "Coordinates of k are in the reciprocal axes of the conventional cell."], "caution": "The crystal's structure or ground state is in some doubt; see the notes after the results.", "values": {"band_gap_eV": 3.71, "gap_type": "indirect, but nearly direct", "valence_top_at": "zone-boundary point k = (1, 0, −0.5)", "conduction_bottom_at": "zone-boundary point k = (1, 0, 0)", "least_direct_gap_eV": 3.72, "least_direct_gap_at": "zone-boundary point k = (1, 0, −0.5)", "band_gap_with_spin_orbit_eV": 3.74, "least_direct_gap_with_spin_orbit_eV": 3.76}, "measured": ["Measured: band gap 2.6 eV."], "structure": {"cell": {"a": 13.882, "b": 5.673, "c": 8.477, "beta": 108.63}, "sites": [["Cs", "2a", 0, -0.0013, 0], ["Au", "2b", 0, 0.8193, 0.5], ["I", "4c", 0.155, 0.5262, 0.349], ["I", "4c", 0.1788, 0.5765, 0.8308], ["O", "4c", 0.0334, 0.455, 0.2042], ["O", "4c", 0.0986, 0.8389, 0.7283], ["O", "4c", 0.1184, 0.8257, 0.4139], ["O", "4c", 0.1517, 0.3624, 0.5292], ["O", "4c", 0.202, 0.699, 0.0361], ["O", "4c", 0.2069, 0.1661, 0.2076]], "relaxed_in": "r²SCAN", "starting_structure": "a measured one from the Crystallography Open Database"}, "ground_state": {"method": "r²SCAN", "program": "dft", "energy_above_hull_meV_per_atom": 5, "band_gap_eV": 2.59, "band_gap_with_spin_orbit_eV": 2.6, "magnetic_order": "none"}, "notes_on_the_results": {"notes": ["The remaining notes are on the crystal's structure and ground state.", "The crystal lies 5 meV per atom above another structure of this formula, a measured one (COD 4336344) in space group P-1."]}, "run_times": {"this_property": ["HSE06 single point with band energies, 2 runs (18 atoms): 25 s (15 k-points, bands at 3 k-points) and 67 s (36 k-points, bands at 6 k-points) on 16 vCPUs (AMD EPYC).", "HSE06+SOC single point with band energies (18 atoms, 15 k-points, bands at 3 k-points): 88 s on 32 vCPUs (AMD EPYC).", "Together these used 71 vCPU-minutes."]}}